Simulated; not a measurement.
{"formula": "Sr2RhF8", "space_group": "C2/m", "property": "magnetic ground state among collinear orders", "method": {"name": "r²SCAN", "program": "dft", "known_error": "On insulators without a U in our tests, it told rightly whether a magnet has a net moment or is an antiferromagnet in 124 of 135, missed measured ordered moments by 0.4 μB on average, and gave an order to 9 of 22 that really have none. Its competing phases and elements may have used one too. Put on one zero, their energies agreed within 0.13 meV per atom in nine of ten, but about one magnetic run in fifty ended in another state."}, "notes": ["The moments are spins alone, and a site's is that within a sphere whose radius is about 0.4 of its atom's shortest bond. That holds only a third to three quarters of a 4d or 5d ion's spin.", "A label such as F1 counts that element's sites, in the structure's order."], "caution": "Some of these results are doubtful; see the notes after them.", "structure": {"cell": {"a": 10.079, "b": 7.609, "c": 4.692, "beta": 110.11}, "sites": [["Sr", "4i", 0.3386, 0, 0.6388], ["Rh", "2a", 0, 0, 0], ["F", "4i", 0.1143, 0, 0.758], ["F", "4i", 0.4088, 0, 0.1903], ["F", "8j", 0.1264, 0.1749, 0.2542]], "relaxed_in": "r²SCAN", "starting_structure": "a calculated one from the Alexandria database"}, "values": {"magnetic_order": "antiferromagnetic", "kind_of_order_is_decided_in_this_method": true, "net_moment_μB_per_formula_unit": 0.0, "site_moments_μB": {"Rh": [0.56, -0.56], "F1": [0.09, -0.09]}, "list_of_orders": [{"order": "the ground state's order (spins opposed in all of the Rh–Rh pairs at 4.69 Å and none at 6.31 Å)", "energy_meV_per_magnetic_atom": -2.9}, {"order": "spins opposed in all of the Rh–Rh pairs at 4.69 Å and half at 6.31 Å", "energy_meV_per_magnetic_atom": -2.9}, {"order": "spins opposed in all of the Rh–Rh pairs at 4.69 Å and all at 6.31 Å", "energy_meV_per_magnetic_atom": -2.8}, {"order": "parallel spins", "energy_meV_per_magnetic_atom": 0}]}, "ground_state": {"method": "r²SCAN", "program": "dft", "energy_above_hull_meV_per_atom": 19}, "notes_on_the_results": {"notes": ["By their coarse meshes of k-points, the list's energies can be several meV off.", "Spins are opposed in all of the Rh–Rh pairs at 4.69 Å and in none at 6.31 Å. The spins form alternating (001) layers, 4.4 Å apart.", "This is the lowest state found from seven collinear starts. The list's distances and energies, per Rh, are from rougher runs with fewer k-points, on the structure relaxed from parallel spins. With the full k-points, and relaxed only where that promised a gain, this state lies 2.9 meV per Rh below parallel spins. Relaxing this order promised next to no gain, so its structure is the one to which the parallel start relaxed. The list leaves out further states, from +0.1 up.", "Without a U, the gap in r²SCAN of a compound with moments on an open d shell can be several times too narrow.", "The ground state leaves out spin–orbit coupling, which is strong on Rh, and can change or remove the moments, and with them the order and any gap."]}}